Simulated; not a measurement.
{"conductor": "NiSi (MnP type)", "space_group": "Pnma", "boundary": "(111) twin boundary", "disorientation_deg": 83, "guest": "Al in place of Si", "series": ["The resistance that guests add to the (111) twin boundary of NiSi (MnP type)", "The resistance that Al adds to conductors' grain boundaries"], "method": "Landauer transmission at zero bias between two semi-infinite perfect crystals, from plane-wave PAW DFT in our DFT code, in r²SCAN, PBEsol and LAK (the meta-GGA of Lebeda, Aschebrock and Kümmel), all on one structure. The junction's potential comes from a slab of 160 atoms, with about 15 Å or more of each crystal, k-points that span 38 Å or more, a Gaussian smearing of 0.1 eV and no search for lower electronic states. Each crystal's potential comes from a bulk run of its own. The plane waves fade out smoothly around 480 eV in r²SCAN, 360 eV in PBEsol and 570 eV in LAK. The conductance per area, G, is averaged over the electrons' energies at 300 K, with the atoms at rest, and is summed over 705 inequivalent k-points in r²SCAN, which the program refined. With G₁ and G₂ the perfect crystals' ballistic conductances, the specific resistance is 1/G − (1/G₁ + 1/G₂)/2, a formula that takes the arriving electrons' directions to be randomised. 1 fΩ m² is 10⁻¹⁵ Ω m². Those sizes and methods are of the cell with 2.63 guests per nm². The clean boundary has the same cutoffs, in its own repeat.", "structure_found_by": "The clean boundary is flat, ordered and at 0 K. 1,863 trials on interatomic potentials, ranked by the learned potential PET-MAD, proposed its forms, at the crystal's own composition. r²SCAN relaxed the best in a periodic bicrystal, whose boundaries are about 13 Å apart, and this is the lowest that ended soundly, or the simplest that ties with it. It was then set between two perfect crystals at r²SCAN's lattice, which were held at the offset of that bicrystal's grains, and r²SCAN relaxed the 20 Å between them again, in a slab with about 7 Å or more of each. At 0.88 guests per nm², a learned potential proposed the guest's sites, r²SCAN relaxed 5 of them, and the lowest sound one was taken. Each denser cell starts from that site in a smaller repeat, with no new search, so it needn't be the lowest form at its coverage, and whether it would form wasn't calculated. Every cell was relaxed as a bicrystal with guests at one of its two boundaries, whose grains could part and slide, and then between perfect crystals as the clean one was. The guests are an ordered array, and not a random one. The dilute guest had no moment over 0.1 μB, so no cell has spin.", "tests": "On 15 ordered grain boundaries in 11 conductors, 25 Å of each crystal in the slab changed the resistance by at most 0.5%. Relaxing a region about 10 Å thicker around each of those boundaries changed its resistance by at most 2%. As a second code, SIESTA with TBtrans repeated 200 of our smaller ordered boundaries in PBEsol, on the same structures and by the same formula. Of those, 95 had a guest, and 183 were drawn at random. It gave no result on 2 more. Our DFT code's whole resistance differed from SIESTA's by a median 1.3%, and by at most 20%. In seven null tests, in which the guest was the host's own atom in a shaken supercell, the resistance came within 1.5% of the clean boundary's, and our margin for a real change is twice that. Without the refined run, what the guests add in the main method moved by a median 0.2% of the clean boundary's resistance, and by at most 3%, in 51 cells of 19 cases. A null test at copper's coherent twin was then 3.6% off, so without that run the margin is 7% at a boundary that reflects under a tenth.", "lab_check": "We found no usable measurement of what a known amount of an impurity adds to a boundary's resistance. On elemental metals' clean boundaries this method missed its lab check, as in earlier studies, since real polycrystals resisted up to several times as much.", "the_dilute_site": {"about": "In r²SCAN, PBEsol and RPBE, on r²SCAN's structures, scaled to each method's lattice, at a fixed length and at 0 K. A negative energy favours the boundary over the guest's lowest such site in the bulk. In 20 tests, twice the area moved such an energy by about 0.04 eV on average (3 to 6% of the mean size), and by 0.2 eV at most. The lab check above isn't of these energies.", "sort": "in place of Si", "distance_from_the_boundary's_plane_A": 1.35, "segregation_energy_eV": {"r²SCAN": 0.08, "PBEsol": 0.06, "RPBE": 0.07}}, "by_coverage": [{"guests_per_nm2": 0.88, "guests'_spacing_along_their_rows_and_between_those_A": [10.1, 11.3], "doubts": ["Some of these results are doubtful; see the notes after them."], "results": {"r²SCAN": {"specific_resistance_fOhm_m2": 1.55, "conductance_per_fOhm_m2": 0.3144, "perfect_crystal's_ballistic_conductance_per_fOhm_m2": 0.612, "percent_of_channels_reflected": 48.6, "program's_estimate_of_the_k_sum's_error_in_the_conductance_percent": 0.8}, "PBEsol": {"specific_resistance_fOhm_m2": 1.47, "conductance_per_fOhm_m2": 0.3252, "perfect_crystal's_ballistic_conductance_per_fOhm_m2": 0.621, "percent_of_channels_reflected": 47.7, "program's_estimate_of_the_k_sum's_error_in_the_conductance_percent": 0.7}, "LAK": {"specific_resistance_fOhm_m2": 1.62, "conductance_per_fOhm_m2": 0.3061, "perfect_crystal's_ballistic_conductance_per_fOhm_m2": 0.607, "percent_of_channels_reflected": 49.6, "program's_estimate_of_the_k_sum's_error_in_the_conductance_percent": 0.7}}, "clean_boundary's_specific_resistance_fOhm_m2": {"r²SCAN": 1.55, "PBEsol": 1.47, "LAK": 1.63}, "added_resistance_fOhm_m2": {"r²SCAN": -0.01, "PBEsol": -0.01, "LAK": -0.01}, "added_as_percent_of_the_clean": {"r²SCAN": 0, "PBEsol": 0, "LAK": 0}, "agreement": "The change is within our margin of 3% in every method.", "in_r²SCAN": {"guest's_neighbours_within_1.25_times_its_shortest_bonds_A": {"Ni": [2.38, 2.38, 2.42, 2.44, 2.44, 2.5], "Si": [2.64, 2.68]}, "widening_over_the_clean_boundary_A": 0.01, "grains'_slide_from_the_start_A": 0.02, "largest_change_in_a_distance_under_3.5_A_from_the_start_A": 0.02, "guest's_Bader_charge_e": "left out, as the program doubted its basins"}, "notes_on_the_results": {"doubts": ["In r²SCAN and PBEsol and LAK this cell or the clean one lacks the second, refined self-consistent run, so their difference is less sure."]}}, {"guests_per_nm2": 2.63, "guests'_spacing_along_their_rows_and_between_those_A": [6.1, 6.2], "doubts": ["Some of these results are doubtful; see the notes after them."], "results": {"r²SCAN": {"specific_resistance_fOhm_m2": 1.56, "conductance_per_fOhm_m2": 0.3131, "perfect_crystal's_ballistic_conductance_per_fOhm_m2": 0.612, "percent_of_channels_reflected": 48.8, "program's_estimate_of_the_k_sum's_error_in_the_conductance_percent": 0.6}, "PBEsol": {"specific_resistance_fOhm_m2": 1.48, "conductance_per_fOhm_m2": 0.324, "perfect_crystal's_ballistic_conductance_per_fOhm_m2": 0.621, "percent_of_channels_reflected": 47.8, "program's_estimate_of_the_k_sum's_error_in_the_conductance_percent": 0.7}, "LAK": {"specific_resistance_fOhm_m2": 1.63, "conductance_per_fOhm_m2": 0.3055, "perfect_crystal's_ballistic_conductance_per_fOhm_m2": 0.607, "percent_of_channels_reflected": 49.7, "program's_estimate_of_the_k_sum's_error_in_the_conductance_percent": 0.6}}, "clean_boundary's_specific_resistance_fOhm_m2": {"r²SCAN": 1.55, "PBEsol": 1.47, "LAK": 1.63}, "added_resistance_fOhm_m2": {"r²SCAN": 0.01, "PBEsol": 0.01, "LAK": 0.0}, "added_as_percent_of_the_clean": {"r²SCAN": 0, "PBEsol": 0, "LAK": 0}, "agreement": "The change is within our margin of 3% in every method.", "in_r²SCAN": {"guest's_neighbours_within_1.25_times_its_shortest_bonds_A": {"Ni": [2.37, 2.38, 2.42, 2.43, 2.47, 2.5], "Si": [2.65, 2.68, 2.96]}, "widening_over_the_clean_boundary_A": 0.01, "grains'_slide_from_the_start_A": 0.15, "largest_change_in_a_distance_under_3.5_A_from_the_start_A": 0.1, "guest's_Bader_charge_e": 1.97}, "notes_on_the_results": {"doubts": ["In r²SCAN and PBEsol and LAK this cell or the clean one lacks the second, refined self-consistent run, so their difference is less sure."]}}], "the_boundary": {"about": "In r²SCAN, for the clean boundary in the periodic bicrystal. A bond joins unlike atoms within 2.94 Å. An atom is disturbed if its neighbours lie, as a root mean square, over a tenth of the shortest bond from their places in either grain.", "lattice_constants_A": [5.111, 3.345, 5.569], "energy_J_m2": 0.748, "excess_volume_A3_per_A2": 0.21, "repeat's_area_A2": 38.1, "the_boundary's_plane_is": "a mirror", "disturbed_atoms_per_nm2": 36.8, "net_bonds_missing_per_nm2": 10.5, "shortest_distances_A": {"bicrystal": {"Ni–Ni": 2.59, "Ni–Si": 2.23, "Si–Si": 2.27}, "bulk": {"Ni–Ni": 2.64, "Ni–Si": 2.26, "Si–Si": 2.65}}}, "structure_at_2.63_guests_per_nm2": {"guest's_place_among_the_atoms_between_counted_from_0": 27, "repeat_in_the_plane_A": [[6.1081, 0.0, 0.0], [-1.8314, 6.2326, 0.0]], "lower_crystal": {"fills_the_heights_below_A": 2.603, "vectors_A": [[6.1081, 0.0, 0.0], [-1.8314, 6.2326, 0.0], [-1.8314, 1.2567, 2.5006]], "atoms_A": [["Ni", -0.725, -0.016, 2.469], ["Ni", 0.432, 3.709, 3.681], ["Ni", 2.571, 3.729, 5.237], ["Ni", 1.414, 0.004, 4.025], ["Si", 0.007, 3.212, 1.383], ["Si", -0.299, 1.531, 4.24], ["Si", 1.839, 0.501, 6.324], ["Si", 2.146, 2.182, 3.467]]}, "atoms_between_A": [["Ni", 4.404, 2.468, 2.732], ["Si", 2.148, 2.171, 3.469], ["Ni", 0.434, 3.699, 3.687], ["Si", 1.841, 5.466, 3.822], ["Si", 4.287, 4.464, 3.876], ["Ni", 1.42, -0.002, 4.03], ["Si", -0.297, 1.524, 4.238], ["Ni", 3.556, 1.226, 4.969], ["Ni", 2.575, 3.716, 5.234], ["Si", 0.328, 3.415, 5.977], ["Ni", -1.384, 4.944, 6.164], ["Si", 1.857, 0.475, 6.34], ["Si", 2.471, 5.708, 6.393], ["Ni", 5.701, 1.236, 6.52], ["Si", 3.982, 2.766, 6.724], ["Ni", 1.722, 2.464, 7.491], ["Ni", 0.772, 4.965, 7.729], ["Si", 4.604, 4.652, 8.45], ["Ni", 2.875, 6.177, 8.718], ["Si", -0.001, 1.692, 8.818], ["Si", 2.478, 0.713, 8.941], ["Ni", 3.88, 2.482, 8.981], ["Si", 2.199, 4.012, 9.258], ["Ni", -0.05, 3.689, 9.868], ["Ni", -1.139, 6.177, 10.214], ["Si", 2.743, 5.907, 11.115], ["Ni", 2.804, 1.173, 11.203], ["Al", 4.295, 3.13, 11.365], ["Si", 0.599, 1.952, 11.365], ["Ni", 1.998, 3.701, 11.471], ["Si", 0.297, 5.198, 11.584], ["Ni", 5.028, 1.288, 12.753], ["Ni", 4.156, 5.071, 12.824], ["Si", 0.308, 5.328, 13.855], ["Si", 4.267, 3.082, 14.01], ["Ni", 2.05, 3.794, 14.03], ["Si", 0.599, 2.095, 14.033], ["Ni", 2.808, 1.301, 14.243], ["Si", 2.706, 5.992, 14.407], ["Ni", 0.661, 0.109, 15.193], ["Ni", -0.188, 3.816, 15.492], ["Si", 2.084, 4.168, 16.23], ["Ni", 3.794, 2.646, 16.386], ["Si", 2.402, 0.86, 16.512], ["Si", -0.062, 1.844, 16.617], ["Ni", 4.64, 0.1, 16.743], ["Si", 4.529, 4.809, 16.969], ["Ni", 0.673, 5.098, 17.715], ["Ni", 1.659, 2.602, 17.962], ["Si", 3.915, 2.899, 18.679], ["Ni", 5.627, 1.373, 18.911], ["Si", 2.394, 5.842, 19.046], ["Si", 1.775, 0.611, 19.104], ["Ni", -1.459, 5.075, 19.26], ["Si", 0.252, 3.545, 19.466], ["Ni", 2.51, 3.846, 20.192], ["Ni", 3.483, 1.36, 20.456], ["Si", -0.37, 1.653, 21.196], ["Ni", 1.348, 0.126, 21.405], ["Si", 4.216, 4.592, 21.556], ["Si", 1.77, 5.597, 21.609], ["Ni", 0.364, 3.83, 21.749], ["Si", 2.077, 2.302, 21.963], ["Ni", 4.331, 2.597, 22.699]], "upper_crystal": {"fills_the_heights_above_A": 22.83, "vectors_A": [[-6.1081, 0.0, 0.0], [1.8314, -6.2326, 0.0], [1.8314, -1.2567, 2.5006]], "atoms_A": [["Ni", 4.944, 6.372, 15.194], ["Ni", 3.787, 2.647, 16.406], ["Ni", 1.649, 2.626, 17.962], ["Ni", 2.806, 6.352, 16.75], ["Si", 4.212, 3.144, 14.108], ["Si", 4.519, 4.824, 16.964], ["Si", 2.381, 5.854, 19.048], ["Si", 2.074, 4.174, 16.191]]}}, "notes_on_the_results": {"doubts": ["In r²SCAN the guest hardly binds to this boundary, if at all, so it wouldn't gather there. Its site lies 1.4 Å from the plane."]}, "run_times": ["r²SCAN relaxation between two leads, in our DFT code (110 atoms): 18 s on one H200.", "r²SCAN relaxation of a bicrystal and its third vector, in our DFT code, 4 runs (80 to 240 atoms): 52 to 118 s each on 32 vCPUs (AMD EPYC, AMD EPYC 9755).", "r²SCAN relaxation between two leads, in our DFT code (330 atoms): 786 s on 32 vCPUs (Intel Xeon).", "r²SCAN transmission in our DFT code (480 atoms): 765 s on one H100.", "PBEsol transmission in our DFT code (480 atoms): 510 s on one H100.", "LAK transmission in our DFT code (480 atoms): 1,299 s on one H100.", "r²SCAN transmission in our DFT code, 2 runs (160 atoms): 1,637 to 1,984 s each on 32 vCPUs (AMD EPYC, AMD EPYC 9755).", "PBEsol transmission in our DFT code, 2 runs (160 atoms): 1,133 to 1,306 s each on 32 vCPUs (AMD EPYC, Intel Xeon).", "LAK transmission in our DFT code, 2 runs (160 atoms): 1,520 to 3,006 s each on 32 vCPUs (AMD EPYC, AMD EPYC 9755).", "r²SCAN relaxation between two leads, in our DFT code (110 atoms): 15 s on one H100."]}